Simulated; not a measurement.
{"formula": "SmTe3", "space_group": "Cmcm", "property": "pair of antisites", "of": {"defect": "Sm and Te on each other's sites", "charge": 0}, "method": {"name": "r²SCAN+rVV10 supercell, relaxed in a fixed cell", "program": "our DFT code", "known_error": "It wasn't checked against measurement; in our tests larger cells changed it by up to 0.52 eV, and may change it by more where the two atoms aren't neighbours or leave their sites."}, "notes": ["Two nearby atoms of unlike elements, from among Sm and Te, were exchanged in a supercell of 48 atoms that repeats every 9.8 Å, and all atoms were relaxed in the fixed cell.", "An element's sites are numbered in the order in which the structure lists them.", "The values leave out spin–orbit coupling.", "The remaining notes are on the crystal's structure and ground state.", "Sm is calculated as trivalent, with its 4f electrons held in the core, so their moment and levels are left out. Its PAW file is pslibrary's, regenerated with an added f projector that was set by agreement with VASP.", "The ground state's values with spin–orbit coupling are our DFT code's without it, plus the changes that VASP finds in r²SCAN, since our DFT code can't add it with our PAW files that hold 4f electrons in the core."], "structure": {"cell": {"a": 4.308, "b": 26.011, "c": 4.38}, "sites": [["Sm", "4c", 0, 0.1694, 0.25], ["Te", "4c", 0, 0.2945, 0.25], ["Te", "4c", 0, 0.5719, 0.25], ["Te", "4c", 0, 0.9278, 0.25]], "relaxed_in": "r²SCAN+rVV10", "starting_structure": "a measured one from the Crystallography Open Database"}, "values": {"energy_to_exchange_two_nearby_atoms_eV": 1.92}, "ground_state": {"method": "r²SCAN+rVV10", "program": "our DFT code", "energy_above_hull_meV_per_atom": 0, "magnetic_order_without_4f_moments": "none"}, "notes_on_the_results": {"notes": ["The cheapest pair is Sm–Te2 (3.33 Å), whose exchange takes 1.92 eV.", "The mean distance to the atoms that were nearest to each site goes from 3.27 to 3.56 Å with Te on Sm's site (8 Te and 1 Sm, which end at 2.93 to 4.23 Å) and from 3.16 to 3.46 Å with Sm on Te2's site (5 Te and 1 Sm, which end at 3.16 to 4.47 Å). Those atoms are each site's nearest before the swap, and needn't be so afterwards. The distances that shorten by 0.4 Å or more, to under 3.6 Å, are 5 Sm–Te from 4.32 to 3.30 Å. In all, 1 Te and 1 Sm move by 1.3 Å.", "A learned potential (PET-OMat) gave DFT its first guesses, and found no other low minimum by pushing the atoms around this pair, leaving aside any in which it goes back. Also relaxed: Sm–Te3 (3.35 Å), 0.04 eV higher. Further pairs were relaxed only with that potential, which puts Sm–Te1 (3.21 Å) and Sm–Te1 (3.25 Å) higher, though it can misrank them."]}, "run_times": {"this_property": ["The learned potential PET-OMat, relaxations of a supercell with an antisite pair (48 atoms, 4 defect positions): 34 s on 16 vCPUs (AMD EPYC).", "Our DFT code, r²SCAN+rVV10 relaxation in a fixed cell, 3 runs (48 atoms, 12 k-points): from 70 s (6 steps) to 87 s (5 steps) on 16 vCPUs (AMD EPYC), summing to 4.0 min.", "Our DFT code, r²SCAN+rVV10 single point, 3 runs: from 34 s (8 atoms, 576 k-points) to 4.3 min (48 atoms, 96 k-points) on 16 vCPUs (AMD EPYC), summing to 8.4 min.", "Our DFT code, r²SCAN+rVV10 single point (8 atoms, 72 k-points): 20 s on 4 vCPUs (AMD EPYC).", "Together these used 3.5 vCPU-hours.", "Its runs, timed or not, include those on the perfect crystal."]}}